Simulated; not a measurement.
{"property": "core-level binding energies and their shifts (XPS)", "surface": "bare β-Si₃N₄(0001)", "species": "HCl (hydrogen chloride), after a reaction on the surface. It is split into Cl (bonded to the surface's Si) and H (bonded to the surface's N). Within the adsorbate 1 Cl–H bond opened.", "structure_from": "r²SCAN+rVV10 in our DFT code relaxed it, after a search with a learned potential. That search was for the whole adsorbate and met this product on the way, so other products may lie lower, and the barrier to it wasn't calculated. In that functional it lies at -3.63 eV from the clean slab and the free adsorbate.", "series": ["Core levels of the products of the adsorption of the hydrides of Si, P, S and Cl on bare β-Si₃N₄(0001), changing the element", "Core levels of the products of the adsorption of the hydrogen halides on bare β-Si₃N₄(0001), changing the halogen", "Core levels of the products of the adsorption of chlorinating gases on bare β-Si₃N₄(0001), changing the gas", "Core levels of the products of the adsorption of HCl on β-Si₃N₄(0001), changing how the surface is ended"], "slab": "The slab was cut from the bulk crystal, with five atomic planes. Its lowest layers are held at the bulk's places, and their cut bonds are capped with H. Its top was annealed with the learned potential PET-MAD-S 1.6, and r²SCAN+rVV10 then chose among several forms. Here its cell has 45 Si, 60 N, 19 H and Cl in all, on 1.50 nm², which makes 0.67 of the added species per nm². This is the cleaved face, whose threefold Si and twofold N atoms have states in the gap. The crystal's own narrow channels run straight through the slab, to its held back. The clean face is metastable, as a rearranged form of a slab of 123 atoms lies about 1.5 eV lower in r²SCAN+rVV10.", "definition": "A binding energy is the energy that takes one electron out of that atom's core shell, with the other electrons relaxed and the nuclei held, as in the main line of an X-ray photoelectron spectrum (XPS). It counts from the clean face's vacuum level, with the substrate's own lines held where they are on the clean face, as spectra are aligned in practice. A measured spectrum counts from the sample's Fermi level, and so lies several eV lower, so it's the distances between the lines here, the substrate's included, that compare with one. A shift is this line less the other, so that a positive one is a higher binding energy. Its initial-state part is the change in the depth of the shell's Kohn–Sham level without a hole, and its final-state part is the rest, which is negative where the hole is better screened. Satellites, multiplets and vibrations are left out.", "method": "Plane-wave PAW DFT in VASP 6.6.1, in r²SCAN, HSE06 and PBEsol, all on that one structure, with a cutoff of 450 eV, real-space projectors, Gaussian smearing of 0.05 eV, the Γ point, and the Coulomb kernel cut off across the vacuum. The PAW files are Si_GW, N_GW, H and Cl_GW. Each energy is the difference of two self-consistent total energies, with and without the hole (ΔSCF). The hole is spherical and has no spin, and the rest of the core is frozen. The runs have no spin. The electron leaves the slab. Our own classical correction turns the thin slab, with a hole in every cell, into a thick solid with one hole. It treats the hole as a charge in a layered dielectric (after Komsa and Pasquarello, Phys. Rev. Lett. 110, 095505, 2013), whose permittivity is the slab's own answer to a field in r²SCAN. With a hole the bands' fillings are held, with few or no empty bands, so VASP's warnings of too few bands and of their order are expected. The energy is minimised until a step gains under 3 meV, or for at most 16 steps (twice, if those still gain over 30), in PBEsol from the ground state's orbitals, and then in each other functional from the last one's. That aims at the state which grows out of the ground state, though where the hole pulls an empty level down, electrons can drift into it. Charges are Bader's, from critic2, and count the hole's own. They're only a rough guide to a shift, since a hole makes its atom's basin swell, and the border between two atoms of one element moves easily. So a species' gain of Bader electrons overstates what the hole draws from the slab, most of all where its atom is bonded to the surface. A bond here is a distance within about 0.4 Å of the sum of two covalent radii.", "scale": "The calculation gives only differences, so each functional is made to match one measured line of each element, which no shift depends on: Cl 2p3/2 at 207.39 eV in HCl gas (as given by Beach, 1985); Si 2p3/2 at 107.1 eV in SiH4 gas (our estimate from the 107.3 eV that Ozaki et al., 2016 give for Si 2p, which we take for the doublet's centre); N 1s at 405.52 eV in NH3 gas (as given by Jana and Herbert, 2023).", "known_errors": "Our lab check was on OH, water and small molecules on oxides, half of them on TiO₂. r²SCAN missed 14 measured shifts between two lines of one element in one sample by 0.30 eV on average, or 11% of their mean size (HSE06 by 0.31 eV and PBEsol by 0.29 eV), and by 1.1 at most, and had the right sign in 14 of the 14 of 0.2 eV or more. It missed 4 distances between lines of unlike elements by 0.34 eV on average, or 0.16% (HSE06 by 0.26 eV and PBEsol by 0.53 eV), and by 0.5 at most. That met our own marks. It had no case like this one, with such a species on this sort of substrate, so these values' errors may be larger. On the molecules by which we chose the PAW files, r²SCAN's shifts differed on average from those of all-electron PySCF, whose whole core relaxes, by 0.09 eV for Cl (3%; 7 molecules; 0.03 eV in the final-state part alone), 0.18 eV for Si (7%; 6 molecules; 0.11 eV in the final-state part alone) and 0.04 eV for N (1%; 8 molecules; 0.02 eV in the final-state part alone). In tests on a few insulators and semiconductors, a line moved by 0.03 eV on average and 0.16 at most with the holes twice as far apart, at the same coverage (21 holes, in PBEsol); by 0.03 eV on average and 0.10 at most with a thicker slab (9 holes, in PBEsol); by 0.01 eV on average and 0.08 at most with a finer k-mesh (15 holes, in PBEsol); by 0.03 eV on average and 0.13 at most with a cutoff of 600 eV and exact projectors (9 holes, in r²SCAN). Between our thin slabs of one compound, the distance of the substrate's own lines from each other varies by up to about 0.4 eV (0.7 in SrTiO₃). No shift of a surface species from a free molecule was checked against measurements, and such a one also has the error of the face's vacuum level. The lines are for this coverage, and include the field of the species in the other cells. In three PBEsol tests outside metals, a quarter of the coverage moved a line by 0.14 to 0.37 eV, or 14 to 27% of the species' change to the vacuum level. A line also depends on its structure: bonds 0.02 Å shorter moved one molecule's Hf 4f by 0.22 eV.", "substrate": {"about": "Its own lines are of a hole on one atom near the clean slab's middle, which is only 3 Å under its outermost atoms, moved by their initial-state shifts to the mean of that element's atoms there.", "binding_energy_eV": {"Si 2p3/2": {"r²SCAN": 106.81, "HSE06": 106.81, "PBEsol": 106.73}, "N 1s": {"r²SCAN": 402.64, "HSE06": 402.66, "PBEsol": 402.81}}, "standard_deviation_of_those_atoms'_levels_in_r²SCAN_eV": {"Si": 0.15, "N": 0.25}, "electronic_permittivity_in_the_slab's_middle_in_r²SCAN": 4.3, "change_of_the_vacuum_level_from_the_clean_face's_in_r²SCAN_eV": -0.04}, "lines": [{"line": "Cl 2p3/2", "atom": "Cl1", "which_is": "Cl, bonded to Si of the surface", "atoms_like_it_with_itself": 1, "bond_lengths_ang": {"surface Si": [2.02]}, "height_over_the_clean_face's_outermost_heavy_atom_ang": 1.6, "binding_energy_eV": {"r²SCAN": 204.93, "HSE06": 204.9, "PBEsol": 204.96}, "shifts": [{"from": "free HCl's Cl bonded to H", "eV": {"r²SCAN": -2.46, "HSE06": -2.49, "PBEsol": -2.43}, "initial-state_part_in_r²SCAN_eV": -0.2, "final-state_part_in_r²SCAN_eV": -2.26}], "in_r²SCAN": {"bader_charge_without_and_with_the_hole_e": [-0.75, 0.03], "species'_gain_of_bader_electrons_with_the_hole": 0.22, "correction_for_the_hole's_images_already_included_eV": 2.05}}, {"line": "Si 2p3/2", "atom": "Si2", "which_is": "surface Si bonded to 3 N, and to Cl of the species", "atoms_like_it_with_itself": 1, "bond_lengths_ang": {"N": [1.71, 1.74, 1.79], "species Cl": [2.02]}, "height_over_the_clean_face's_outermost_heavy_atom_ang": -0.2, "binding_energy_eV": {"r²SCAN": 107.69, "HSE06": 107.71, "PBEsol": 107.56}, "shifts": [{"from": "the substrate's own line", "eV": {"r²SCAN": 0.88, "HSE06": 0.9, "PBEsol": 0.83}, "initial-state_part_in_r²SCAN_eV": 0.74, "final-state_part_in_r²SCAN_eV": 0.14}], "in_r²SCAN": {"bader_charge_without_and_with_the_hole_e": [3.04, 2.87], "correction_for_the_hole's_images_already_included_eV": 1.89}}, {"line": "N 1s", "atom": "N3", "which_is": "surface N bonded to H and 2 Si", "atoms_like_it_with_itself": 1, "bond_lengths_ang": {"H": [1.01], "Si": [1.71, 1.72]}, "height_over_the_clean_face's_outermost_heavy_atom_ang": -0.3, "binding_energy_eV": {"r²SCAN": 403.55, "HSE06": 403.56, "PBEsol": 403.64}, "shifts": [{"from": "the substrate's own line", "eV": {"r²SCAN": 0.91, "HSE06": 0.9, "PBEsol": 0.83}, "initial-state_part_in_r²SCAN_eV": 0.36, "final-state_part_in_r²SCAN_eV": 0.55}], "in_r²SCAN": {"bader_charge_without_and_with_the_hole_e": [-1.97, -1.57], "correction_for_the_hole's_images_already_included_eV": 1.86}}], "agreement_of_the_functionals": {"shifts_whose_sign_they_agree_on": 3, "shifts_whose_sign_they_disagree_on": 0, "their_mean_span": "0.07 eV, or 5% of the shifts' mean size"}, "clean_face's_top_atoms'_binding_energies_in_r²SCAN_eV": ["N bonded to 3 Si, 0.0 Å deep: 404.16", "Si bonded to 3 N, 0.5 Å deep: 107.24", "N bonded to 2 Si, 0.2 Å deep: 401.74", "Si bonded to 4 N, 1.6 Å deep: 106.64", "N bonded to 3 Si, 1.7 Å deep: 402.12", "N bonded to 3 Si, 1.7 Å deep: 402.98"], "structure": {"about": "In Å, with z along the outward normal. The atoms with lines are numbered, and the rest of the species and the slab's nearest atoms follow.", "cell_ang": [[13.158, 0.0, 0.0], [-6.579, 11.395, 0.0], [0.0, 0.0, 19.0]], "atoms": ["Cl1 0.00 0.00 0.00", "Si2 0.98 -0.05 -1.77", "N3 1.99 1.32 -1.88", "H 2.57 1.52 -1.07", "Si 2.51 2.14 -3.30", "N 0.06 -0.07 -3.24", "N 2.03 -1.49 -1.64", "N 4.21 2.32 -3.26", "N 1.83 3.75 -3.32", "N 1.97 1.34 -4.75", "Si 1.16 -2.92 -2.08", "Si 0.96 -0.08 -4.74", "Si -1.69 0.11 -3.23", "N -2.26 0.90 -1.86", "Si 3.67 -1.53 -2.11", "N 4.13 -0.44 -3.33", "N -0.42 -2.92 -1.84", "N 2.00 -1.48 -4.75", "Si 1.14 4.69 -2.09", "Si 5.23 0.91 -3.23"]}, "run_times": ["the ground state of a slab in VASP, in PBEsol and then r²SCAN and then HSE06, with its answer to a field (125 atoms): 1,660 s on 16 vCPUs (Intel Xeon).", "a core hole of a slab in VASP, in PBEsol and then r²SCAN and then HSE06, 3 runs (125 atoms): 600 to 737 s each on 16 vCPUs (AMD EPYC)."]}